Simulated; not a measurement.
{"film": "amorphous In–Ga–Zn oxide (In:Ga:Zn = 4:2:3)", "defect": "one H in an oxygen vacancy", "method": "Plane-wave PAW DFT in VASP 6.6.1, with the potentials In_d, Ga_d_GW, Zn, O and H, at 450 eV, in a periodic amorphous cell of about 72 metal atoms, made self-consistent at the one k-point (¼, ¼, ¼). Each run begins with a rough one in PBEsol, which in a charged cell gives a BRMIX warning, as it starts from neutral atoms. Every run is a single point at a structure that r²SCAN relaxed in our DFT code, in a cell that a learned potential had quenched. A defect's structure is a minimum from a search about one site. It needn't be the lowest there, nor its charge the stable one. The cell has one defect for about 100 O, and a uniform background cancels any charge. Its O are matched to the perfect film's by the least movement, which also names any vacant site, and a distance from the defect is from the nearest of that site and its H. r²SCAN and LAK are meta-GGAs, and HSE06 is a screened hybrid. A shift is a core electron's binding energy, as XPS sees it, less its element's mean in the perfect cell. An initial-state shift has no hole, and is that of the depth of r²SCAN's 1s level, for the metals too. A shift with the hole comes from the cost in total energy of taking an electron from one atom's O 1s, In 3d, Ga 2p or Zn 2p shell and out of the cell, while the valence electrons relax, without spin, and the atoms and the other core electrons are held. That cost less the 1s level's depth is set against its mean over eight O, or two atoms of that metal, drawn at random from the perfect cell, and the difference is added to the initial-state shift. A defect's cell is aligned with the perfect one on the levels of the half of the atoms that lie furthest from the defect. The atoms described are any hydroxyl's O, the nearest metal to any H on metal and, where electrons are trapped, the nearby metal or pair of metals whose spheres gain most s electrons in r²SCAN. Beside an H, those must also match the metals that hold the electrons in our DFT code. If that leaves no O or no metal, the most changed one is added, which is that within 4 Å whose 1s level the defect moves most, up or down. In, Ga and Zn count as bonded to O within 2.65, 2.35 and 2.5 Å, and to H within 2.45, 2.2 and 2.25, and H to O within 1.3.", "film's_making": "The film is modelled by 6 cubic, periodic and stoichiometric cells of 168 atoms, with no surface and no hydrogen of their own. A learned potential cooled each from a melt, at 10 K/ps from 1,900 to 700 K, at no pressure. 2 more of this film's cells were dropped for beginning to crystallise. r²SCAN relaxed the cells to zero pressure, though a cube keeps a shear stress of about 1 GPa, and aged them: it put a vacancy (neutral, and +2) or a proton at each O, or a hydride beside each metal atom, relaxed, undid that and relaxed again, and kept any form that was over 0.04 eV lower with no O–O or metal–metal bond. A wider search can still find lower ones. A sputtered or ALD film isn't made so, and its structure may differ.", "known_errors": "An initial-state shift can have the wrong sign beside a defect: in our first 450 or so defects, r²SCAN's hole added 0.4 to 1.0 eV at a hydroxyl, and took 0.3 to 1.0 eV from a metal with trapped electrons, 0.2 ± 0.1 from a hydride's metal and 0.1 ± 0.2 from an O beside a vacancy. Beside a charged defect that was alone, with no free carriers, the shifts would be roughly 0.2 eV higher for each positive charge and lower for each negative one, which can be 100% of them, and that isn't added. The few drawn atoms leave the zero of the shifts with a hole unsure by about 0.04 eV, or 8% of a shift of 0.5 eV. In five defects' cells, a cutoff of 600 eV or four k-points moved r²SCAN's shifts by at most 0.01 eV, or 2% of their mean size. Between gases, such shifts were within about 5% of those of PySCF with all electrons, though each metal had only two or three gases. No larger cell was tried, and no second code has repeated a film.", "lab_check": "Against hydroxyls' measured O 1s shifts in eight crystalline hydroxides and oxyhydroxides, r²SCAN's were 14% (0.16 eV) off on average, mostly too small, which passes our bar of 25%. LAK's and HSE06's were 12% off. In amorphous InGaZnO₄, ZnGa₂O₄ and ZnAl₂O₄, seven separations of O 1s from a metal's line, less the same in that metal's own oxide, were 92% (0.23 eV) off in r²SCAN, which misses that bar, though the sources themselves scatter by 0.1 to 0.3 eV. The shifts of metal–metal bonds in GaSe and InSe had the right sign and were 33% too small, but are too few for a test. No shift at a vacancy or a hydride was checked.", "series": "XPS shifts: single H atoms in oxygen vacancies in amorphous In–Ga–Zn oxide (In:Ga:Zn = 4:2:3)", "cell": {"name": "cell 2, site 73", "atoms_with_no_defect": "In32 Ga16 Zn24 O96", "side_Å": 12.93, "film's_density_g/cm³": 6.04}, "charge": "+1", "hydrogen_is": "H on metal", "metals_about_the_vacant_site_in_the_perfect_film": "In2Zn2", "atoms_within_4_Å_of_the_defect_or_described_below,_by_their_numbers_in_this_cell,_xyz_in_Å": "the vacant site: -0.16 -0.01 0.36; H 167: 0.00 0.00 0.00; In 6: 1.69 -0.79 0.30; In 21: 0.06 1.18 -1.61; Zn 64: -2.00 -1.30 0.27; O 92: -1.74 -0.94 2.23; Zn 65: -0.13 -0.11 2.98; O 144: 1.56 -0.61 2.37; O 165: 1.67 -0.19 -2.20; O 72: -1.03 -2.04 -1.57; O 85: 1.45 2.43 -0.21; O 83: -2.95 0.41 -0.03; O 105: -1.60 2.53 -1.30; O 111: 1.62 -2.83 -0.07; O 84: -1.21 0.52 -3.09; In 5: -2.60 2.33 0.57; O 89: 3.48 0.00 -0.16; Ga 36: 0.21 -3.36 -1.14; O 87: -0.81 -3.64 0.60; Ga 38: -1.33 -1.27 -3.28; O 166: -1.44 3.39 1.79; Ga 32: 3.40 0.39 -1.95", "atoms": [{"line": "O 1s of atom 92", "is": "the most changed O within 4 Å", "neighbours_(and_how_many_O_each_metal_has)": "Ga at 1.92 Å (4 O), Zn at 1.96 Å (3 O), Zn at 2.00 Å (4 O), Zn at 2.13 Å (4 O)", "from_the_defect_Å": 2.62, "in_the_perfect_film": "Ga at 1.89 Å (4 O), Zn at 1.98 Å (4 O), Zn at 2.01 Å (4 O), Zn at 2.03 Å (5 O)", "moved_from_there_Å": 0.15, "initial-state_shift_in_r²SCAN_eV": 0.54, "of_which_the_change_from_the_perfect_film_eV": 0.41, "shift_with_the_hole_eV": {"r²SCAN": 0.53, "LAK": 0.53, "HSE06": 0.52}}, {"line": "In 3d of atom 6", "is": "the nearest metal to an H on metal", "neighbours": "O at 2.01, 2.07, 2.08 and 2.58 Å; H at 1.89 Å; nearest metal Ga at 3.07 Å", "from_the_defect_Å": 1.89, "in_the_perfect_film": "O at 2.02, 2.07, 2.10, 2.12 and 2.61 Å; nearest metal Zn at 3.04 Å", "moved_from_there_Å": 0.18, "initial-state_shift_in_r²SCAN_eV": 0.59, "of_which_the_change_from_the_perfect_film_eV": 0.28, "shift_with_the_hole_eV": {"r²SCAN": 0.49, "LAK": 0.46, "HSE06": 0.54}}], "other_atoms_within_4_Å": {"columns": "the atom (and its neighbours), its distance from the defect in Å, its initial-state shift in r²SCAN, and the change in that from the perfect film, in eV", "rows": ["In 21 (5 O and 1 H, was 6 O) 2.00 0.50 0.36", "Zn 64 (4 O, was 5 O) 2.25 0.27 0.49", "Zn 65 (3 O, was 4 O) 2.62 0.71 0.40", "O 144 (In2Zn, was In2Zn2) 2.71 0.25 -0.01", "O 165 (In2GaZn) 2.77 0.51 0.08", "O 72 (Ga2Zn2) 2.77 0.46 0.27", "O 85 (InGa2) 2.84 0.43 0.06", "O 83 (In2Zn) 2.85 -0.15 0.17", "O 105 (In2Zn2) 3.26 0.07 0.13", "O 111 (In3Ga) 3.26 0.38 0.01", "O 84 (InGaZn) 3.36 -0.28 0.11", "In 5 (4 O) 3.39 -0.20 0.08", "O 89 (InGaZn) 3.48 -0.01 -0.04", "Ga 36 (5 O) 3.56 0.15 0.13", "O 87 (In2Ga) 3.70 -0.31 0.09", "Ga 38 (4 O) 3.76 -0.28 0.07", "O 166 (InZn2) 3.91 -0.30 0.04", "Ga 32 (4 O) 3.94 -0.12 -0.02"]}, "initial-state_shifts_in_r²SCAN_of_the_cell's_95_O": {"mean_change_from_the_perfect_film_of_the_12_within_4_Å_eV": 0.11, "greatest_eV": {"here": 0.84, "at_the_same_sites_in_the_perfect_film": 0.83}, "number_over_+0.8_eV": {"here": 1, "at_the_same_sites_in_the_perfect_film": 1}}, "rough_addition_to_the_shifts_beside_the_defect_if_it_were_alone,_with_no_background_or_free_carriers,_as_a_point_charge_in_the_film's_calculated_static_permittivity_eV": 0.2, "mean_seconds_for_one_hole_on_16_vCPUs,_with_the_last_two_starting_from_r²SCAN's_orbitals": {"the start in PBEsol": 247, "r²SCAN": 380, "LAK": 611, "HSE06": 2764}, "run_times": ["r²SCAN ground state, with core levels and field gradients, in VASP, 2 runs (168 atoms): 508 to 621 s each on 16 vCPUs (Intel Xeon).", "single points with a core hole in r²SCAN, then LAK, then HSE06, in VASP, 2 runs (168 atoms): 2,540 to 5,468 s each on 16 vCPUs (AMD EPYC, Intel Xeon).", "LAK ground state, with core levels and field gradients, in VASP (168 atoms): 594 s on 16 vCPUs (Intel Xeon).", "HSE06 ground state, with core levels and field gradients, in VASP (168 atoms): 3,603 s on 16 vCPUs (AMD EPYC)."]}